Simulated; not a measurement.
{"formula": "InSe", "space_group": "R3m", "property": "quasiparticle band gap", "method": {"name": "G₀W₀ from r²SCAN, without phonons or spin–orbit coupling, but for the values that name the coupling", "program": "dft", "known_error": "In our tests on 16 semiconductors with heavy atoms, none an oxide, G₀W₀ from r²SCAN missed the measured band gap by 0.2 eV on average without spin–orbit coupling, and by 0.13 with it."}, "notes": ["For the gap with spin–orbit coupling, each band edge is moved as the coupling moves it in r²SCAN.", "The DFT code gives the quasiparticle levels, and our own scripts extrapolate them in plane waves and k-points and interpolate them onto a denser mesh of k-points.", "Coordinates of k are in the reciprocal axes of the conventional cell."], "values": {"band_gap_eV": 1.44, "gap_type": "direct", "valence_top_at": "zone-boundary point k = (0, 0, 1.5)", "conduction_bottom_at": "zone-boundary point k = (0, 0, 1.5)", "least_direct_gap_eV": 1.44, "numerical_error_eV": 0.1, "quasiparticle_weight_at_valence_top": 0.77, "quasiparticle_weight_at_conduction_bottom": 0.8, "gap_between_the_same_states_in_r²SCAN_eV": 0.83, "gap_between_the_same_states_with_bare_exchange_eV": 5.7, "band_gap_with_spin_orbit_eV": 1.42, "least_direct_gap_with_spin_orbit_eV": 1.42}, "measured": ["Measured: band gap 1.35 eV (at an unstated temperature, from exciton peaks in transmission).", "Measured: band gap 1.26 eV (γ, single crystal, 300 K, direct).", "Measured: band gap 1.26 eV (300 K, Photoluminescence).", "Measured: smallest direct gap 1.35 eV (rhombohedral)."], "structure": {"cell": {"a": 4.019, "c": 25.252}, "sites": [["In", "3a", 0, 0, 0], ["In", "3a", 0, 0, 0.1103], ["Se", "3a", 0, 0, 0.2832], ["Se", "3a", 0, 0, 0.4938]], "relaxed_in": "r²SCAN+rVV10", "starting_structure": "a calculated one from the Materials Project"}, "ground_state": {"method": "r²SCAN+rVV10", "program": "dft", "energy_above_hull_meV_per_atom": 0, "band_gap_eV": 0.8, "magnetic_order": "none"}, "notes_on_the_results": {"notes": ["G₀W₀ starts from r²SCAN without rVV10, whose gap on this structure is 0.83 eV.", "On 196 k-points, with the screening and the empty bands cut off at 100 eV, G₀W₀'s gap is an unconverged 1.37 eV. Extrapolating the mesh, from 81 and 196 points, changes that by +0.03 eV. Extrapolating the basis, by runs with harder PAW files and cutoffs of up to 400 eV on a coarser mesh, and by a remainder that is fitted to higher cutoffs in small cells, changes it by +0.04 eV. The numerical error is about ±0.10 eV, mostly from carrying the basis's effect from the coarser mesh to the edge states."]}, "run_times": {"this_property": ["G₀W₀@r²SCAN quasiparticle energies with their ground state, 4 runs (4 atoms): from 5 s (4 k-points, 296 bands, 100 eV screening cutoff) to 3.9 min (81 k-points, 296 bands, 100 eV screening cutoff) on 4 vCPUs (AMD EPYC), summing to 5.8 min.", "G₀W₀@r²SCAN quasiparticle energies with their ground state, 2 runs (4 atoms): 3.4 min (4 k-points, 2,176 bands, 400 eV screening cutoff) and 5.1 min (196 k-points, 296 bands, 100 eV screening cutoff) on 16 vCPUs (AMD EPYC).", "r²SCAN+rVV10 single point with band energies, 2 runs (4 atoms, 242 k-points): 16 s (bands at 1 k-point) and 21 s (bands at 37 k-points) on 4 vCPUs (Intel Xeon).", "r²SCAN single point, 2 runs (4 atoms): 4 s (100 k-points) and 7 s (392 k-points) on 4 vCPUs (AMD EPYC).", "r²SCAN single point with band energies, 3 runs (4 atoms, 242 k-points): from 8 s (bands at 1 k-point) to 15 s (bands at 150 k-points) on 4 vCPUs, summing to 32 s.", "r²SCAN+SOC single point with band energies (4 atoms, 196 k-points, with a search for the band edges): 19 s on 16 vCPUs (AMD EPYC).", "Together these used 2.8 vCPU-hours."]}}